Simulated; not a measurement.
{"what": "the Ga 2p XPS line, atom by atom", "series": ["the Ga 2p line in this stack, by the atom's bonds and depth, with typical atoms of the commonest and the most unlike bondings", "the Ga 2p line of Ga in each bonding at an interface, from that of the GaN there, by the stack"], "stack": "HfO₂ on GaN(0001)", "model": "The clean cell has 263 atoms and is 11.5 × 11.5 Å in the plane. It repeats 13 Å of GaN and 10 Å of amorphous HfO₂, with no vacuum. The cell is a periodic stack of 13 Å of GaN(0001), at its own r²SCAN lattice in the plane, and 10 Å of amorphous HfO₂, of about 9.7 g/cm³. The channel's two faces have 14 Ga–O, 12 N–Hf, 3 N–H and 1 Ga–H bonds. The film has just enough oxygen to close every shell. The learned potentials NEP89 and PET-MAD melted the film and cooled it over about 110 ps, with restraints that kept the faces' chosen bonds, the layers and a small dipole, and kept it from crystallising. It was chosen from several such quenches for a clean gap and a weak field in the channel, in r²SCAN. r²SCAN made and undid 12 defects in it, to let it settle, and relaxed its atoms and its period. A real interface has many local structures, and this is only one model.", "method": "XPS binding energies by ΔSCF in VASP 6.6.1, with plane waves to 420 eV and PAW potentials, in the screened hybrid HSE06, the meta-GGA r²SCAN and the GGA PBEsol, each self-consistent. A binding energy is the total energy with one core electron taken from one atom, less the ground state's, with the atoms held. The valence electrons relax about the hole. The hole is spherical and has no spin, and the other core electrons are frozen, so there are no multiplets, spin–orbit splittings, satellites or widths. The structures were relaxed beforehand in our DFT code's HSE06. The runs have the one k-point (¼, ¼, ¼). The electron leaves the cell, and the hole's periodic images are removed by this study's own solution of Komsa and Pasquarello's model, with the layers' calculated optical permittivities. That leaves a lone hole at its nearest interface, with the thick layer on each side going on for ever, and with any layer of under 8.5 Å between them as it is. No layer has free carriers. The PAW files are Ga_d, H, Hf_sv_GW, N and O. VASP's warning from BRMIX comes once, as a charged cell's run starts from neutral atoms' densities, and is harmless there. Where mixing didn't settle, a run went on by direct minimisation, and any error from FEXCP is that first try's.", "known_errors": "Against measurements, this study's HSE06 values (r²SCAN's at metals) were off on average by 0.32 eV (28.4%) in 55 shifts of atoms at interfaces or defects (with the right sign in 50 of the 51 of 0.3 eV or more), 0.33 eV (12.1%) in 16 shifts between layers (with the right sign in 16 of the 16 of 0.3 eV or more) and 0.42 eV (42% of a typical shift of 1 eV) in 38 lines counted from another element's or from a metal's Fermi level. Our marks are 25% with nine right signs in ten for each of the first two groups, and 0.5 eV for the third. By those, the first misses. Without GeO₂'s values, whose miss led us to change Ge's PAW file, the first group was 0.29 eV (26.6%) off, and the first misses. 49 more measured values have no calculated one. A measured peak's assignment to a bonding is itself often inferred, and some were measured on another shell, as Ga's and Ge's 3d. Of the shifts in the first two groups, Ga's 6 were 0.39 eV (55%) off, too small. As a test of the frozen core, HSE06's shifts between gas molecules were set against all-electron ΔSCF in PySCF: Ga 2p was, on average over 2 shifts, 0.08 eV (5%) too large. In r²SCAN, a cell of twice the area moved six shifts in three clean stacks by up to 0.04 eV (4% of a shift of 1 eV), and a 4 × 4 mesh of k-points by up to 0.01. A shift between two layers includes this model's interface dipole. Its error can only be judged from the band offsets, which have the functional's own error too. In our DFT code's HSE06 its barrier for holes from GaN into amorphous HfO₂, at its (0001) face, is 0.45 eV (75%) over the median of 5 laboratories' measurements, which span 1.1 eV. In our DFT code's HSE06 its barrier for holes from GaN into amorphous HfO₂, at its (000-1) face, is 0.71 eV (51%) under one laboratory's measurement.", "conventions": "A shift is positive where the binding energy is higher, and counts from a layer's mean line in the clean stack: Ga 2p from that of the GaN. A mean line is that of the layer's regular inner atoms, with their mean initial state and the mean screening of up to three of them. A shift's initial-state part is that of the core's Kohn–Sham level in the ground state, and its final-state part is the rest, which comes from how the hole is screened. Each binding energy is calculated as a difference from the same line in a gas. A shift uses no measured value. The valence edge of GaN is its bulk's, at the layer's middle in the clean stack, in each functional's own bands, and a crystal's includes spin–orbit coupling. Its distance from this cell's last filled level is our DFT code's, with r²SCAN's for PBEsol. A measurement from the Fermi level is higher by that level's height over the edge. An IAO charge is an atom's charge in our DFT code's intrinsic atomic orbitals, in HSE06, without the hole. Atoms keep their numbers in the clean stack. A depth counts from the plane that divides two layers, which an interface's own atoms can lie on either side of. Interface 1 is the Ga face, (0001), of GaN under HfO₂. Interface 2 is the N face, (000-1), of GaN under HfO₂.", "mean_lines": [{"line": "Ga 2p", "layer": "GaN", "inner_atoms": 45, "of_which_a_hole_counts_in_the_mean": 1, "shift_eV": "the zero", "Ga 2p binding energy from the valence edge of GaN, less that of gaseous GaCl₃ from the vacuum, eV": {"HSE06": -11.13, "r²SCAN": -10.54, "PBEsol": -10.23}, "standard_deviation_of_their_initial_state_shifts_in_PBEsol_eV": 0.06, "slope_of_the_layer's_initial_state_shifts_along_z_in_PBEsol_eV_per_nm": 0.14, "part of the line that is screening by the other layers, in the continuum model, eV": 0.01}], "atoms_with_a_hole": [{"atom": "Ga76", "place": "6.1 Å into the GaN from interface 1", "bonds_angstrom": {"N61": 1.941, "N75": 1.946, "N65": 1.949, "N91": 1.954}, "iao_charge": 0.86, "Ga 2p shift, eV": {"HSE06": 0.0, "r²SCAN": 0.0, "PBEsol": 0.0}, "parts_of_PBEsol's_shift_eV": {"initial_state": 0.0, "final_state": 0.0}}, {"atom": "Ga136", "place": "0.8 Å into the GaN from interface 1", "bonds_angstrom": {"O151": 1.888, "N125": 1.94, "N135": 1.945, "N121": 1.967}, "iao_charge": 0.92, "Ga 2p shift, eV": {"HSE06": 0.2, "r²SCAN": 0.18, "PBEsol": 0.17}, "parts_of_PBEsol's_shift_eV": {"initial_state": 0.0, "final_state": 0.17}}, {"atom": "Ga150", "place": "0.8 Å into the GaN from interface 1", "bonds_angstrom": {"H165": 1.558, "N134": 1.972, "N132": 1.977, "N135": 1.987}, "iao_charge": 0.67, "Ga 2p shift, eV": {"HSE06": -0.21, "r²SCAN": -0.18, "PBEsol": -0.19}, "parts_of_PBEsol's_shift_eV": {"initial_state": -0.18, "final_state": -0.01}}, {"atom": "Ga27", "place": "1.6 Å into the GaN from interface 2", "bonds_angstrom": {"N9": 1.932, "N12": 1.956, "N42": 1.956, "N6": 2.016}, "iao_charge": 0.82, "Ga 2p shift, eV": {"HSE06": -0.03, "r²SCAN": -0.06, "PBEsol": -0.05}, "parts_of_PBEsol's_shift_eV": {"initial_state": 0.0, "final_state": -0.05}}], "agreement_of_the_functionals_on_those_shifts": {"margin": 0.1, "all methods": {"on_each_atom's_sign": {"agree": 2, "disagree": 0, "too_close_to_tell": 2}, "on_each_pair's_order": {"agree": 5, "disagree": 0, "too_close_to_tell": 1}}, "r²SCAN against HSE06": {"on_each_atom's_sign": {"agree": 2, "disagree": 0, "too_close_to_tell": 2}, "on_each_pair's_order": {"agree": 5, "disagree": 0, "too_close_to_tell": 1}, "mean_difference": -0.005, "mean_absolute_difference_as_percent_of_the_mean_size": 18.2, "mean_absolute_difference_in_changes_between_atoms_as_percent_of_their_mean_size": 15.9}, "PBEsol against HSE06": {"on_each_atom's_sign": {"agree": 2, "disagree": 0, "too_close_to_tell": 2}, "on_each_pair's_order": {"agree": 5, "disagree": 0, "too_close_to_tell": 1}, "mean_difference": -0.0075, "mean_absolute_difference_as_percent_of_the_mean_size": 15.9, "mean_absolute_difference_in_changes_between_atoms_as_percent_of_their_mean_size": 13.5}}, "PBEsol's initial-state shifts of all the Ga atoms, with no hole": [{"layer": "GaN", "bonded_to": "three N and one H", "atoms": 1, "mean_eV": -0.18}, {"layer": "GaN", "bonded_to": "four N", "atoms": 60, "mean_eV": 0.0, "range_eV": [-0.18, 0.22]}, {"layer": "GaN", "bonded_to": "three N and one O", "atoms": 14, "mean_eV": -0.02, "range_eV": [-0.36, 0.26]}], "median minutes for one hole on 32 CPUs, with each functional starting from the last one's orbitals": {"PBEsol": 10.3, "r²SCAN": 8.5, "HSE06": 77.8}, "run_times": ["single points of the ground state in VASP, in PBEsol, then r²SCAN, then HSE06 (263 atoms): 7,825 s on 32 vCPUs (AMD EPYC).", "single points with a core hole in VASP, in PBEsol, then r²SCAN, then HSE06, 4 runs (263 atoms): 5,325 to 6,154 s each on 32 vCPUs (AMD EPYC, Intel Xeon)."]}